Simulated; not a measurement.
{"reaction": "Sc(NCO)3 → Sc(NCO)2 + NCO", "what": "Loss of NCO from tris(isocyanato)scandium as a radical, in the gas", "ligands": {"NCO": "isocyanato"}, "about": "Each species is calculated as one uncharged molecule in vacuum, in its lowest form found, whatever its form in a real solid, liquid or vapour. Molecules are chosen to fill series, and some have never been made.", "series": ["Loss of NCO from M(NCO)3 as a radical, in the gas", "Loss of X from ScX3 as a radical, in the gas", "Loss of NCO from Sc(NCO)Z2 as a radical, in the gas"], "method": {"program": "The DFT code, in Gaussian basis sets, with all electrons and scalar relativity (X2C).", "structures": "Shapes, conformers and spins were searched with the learned potential OrbMol-v2. The lowest few of each spin were then relaxed in PBE0-D3(BJ), which also gave the harmonic vibrations. That used x2c-TZVPPall on C and H, and the energies' basis on other atoms.", "energies": "Single points on those structures, each with a search for lower electronic states, in x2c-TZVPPall (quadruple zeta from K on) with added diffuse functions, and with no counterpoise correction. Open shells are unrestricted, and so is a singlet where that lowers it. Each species has the spin that is lowest in ωB97M-V, which is the main method. ωB97M(2) is a double hybrid. Its second-order term can fail badly for a partly filled d shell, above all in the first row.", "CCSD(T)": "On restricted Hartree–Fock orbitals, in x2c-TZVPPall, plus MP2's change on going to x2c-QZVPPall with added diffuse functions. Hf to Hg instead have cc-pwCVTZ-PP and cc-pwCVQZ-PP, with core potentials. The valence is correlated, with any shells just under it, and the rest is frozen. It isn't extrapolated to a complete basis.", "thermal_terms": "An ideal gas at 1 bar, of rigid rotors with PBE0-D3(BJ)'s unscaled harmonic vibrations. The entropy of modes under about 100 cm⁻¹ is damped by Grimme's formula. Only one conformer counts, so entropies and free energies of floppy molecules are rough. All the methods share these terms, and the spin–orbit shift.", "charges_and_bond_orders": "Intrinsic charges and spin populations come from the DFT code's own form of intrinsic atomic orbitals, and bond orders are Wiberg–Mayer indices in similar orbitals.", "spin_orbit_coupling": "Only degenerate radicals' first-order lowering is counted, from their PBE0 orbitals, or for a free atom from the DFT code's built-in PBE atom."}, "check_against_measurements": "This reaction counts as unchecked, as the check had too few cases like it. On 30 measured transition metals' bond enthalpies (nearly all to F, Cl or methyl, and none of them to Zr or Hf), ωB97M-V is off by a mean of 18 kJ/mol (4.8%), and passes the marks that were set beforehand.", "check_of_the_search": "Of 139 random reactions that were searched again, with 2.5 times the effort and other random starts, 0 of 263 species and 2 of 32 saddles came out over 4 kJ/mol lower. The largest fall in a barrier was 41 kJ/mol (13%). The reaction enthalpies moved by a mean of 0.1 kJ/mol (0.04%). That leaves out 1 whose repeat hadn't ended.", "products_less_reactants": {"enthalpy_at_298_K_kJ_per_mol": {"ωB97M-V": 501.3, "PBE0-D3(BJ)": 502.3, "r²SCAN-D4": 500.9, "ωB97M(2)": 510.2, "CCSD(T)": 520.9}, "agreement": "The 5 values agree on its sign. They span 20 kJ/mol, or 4% of ωB97M-V's.", "its_parts_kJ_per_mol": {"ωB97M-V electronic energy": 510.2, "spin–orbit shift": -0.5, "PBE0-D3(BJ) zero-point energy": -9.2, "heating to 298 K": 0.8}, "PBE0-D3(BJ)_entropy_at_298_K_J_per_mol_K": 170, "ωB97M-V_Gibbs_energy_at_1_bar_kJ_per_mol": {"298 K": 451, "500 K": 414, "700 K": 378}, "D3(BJ)_dispersion's_part_of_PBE0's_value_kJ_per_mol": 5.9}, "the_broken_bond_in_PBE0-D3(BJ)": {"ligand": "NCO", "distances_Å": {"Sc–N": 1.977}, "bond_order": 0.76, "relaxed_force_constant_N_per_m": 277, "ligand's_intrinsic_charge_e": -0.51, "ligand's_Bader_charge_e": -0.71, "electronic_energy_to_part_the_unrelaxed_fragments_kJ_per_mol": 514, "their_relaxation_afterwards_kJ_per_mol": {"the rest": -2, "the ligand": -2}}, "ceilings_on_the_rate": {"method": "A rough ceiling, as no path was searched: the equilibrium constant, times the rate at which the two products would rejoin if every collision of hard spheres 5 Å across did so, and at most kT/h. A barrier to rejoining, a change of spin or the need to line up makes the real rate lower, perhaps by powers of ten. It's the forward rate alone, in the high-pressure limit, so a small molecule at a reactor's pressure can be far slower, and a surface far faster. The rates aren't checked against measurements, and an error of 10 kJ/mol changes one 8-fold at 300 °C. The methods share their entropies, whose error can be tenfold too, and isn't in the spread.", "200 °C": {"log10_of_the_rate_per_s": {"ωB97M-V": -36.4, "PBE0-D3(BJ)": -36.5, "r²SCAN-D4": -36.4, "ωB97M(2)": -37.4, "CCSD(T)": -38.6}, "spread_across_methods_in_powers_of_ten": 2.2, "in_ωB97M-V": {"set_by": "the products' parting", "ΔH_kJ_per_mol": 500, "log10_of_the_prefactor_of_exp(−ΔH/RT)_per_s": 18.8}}, "300 °C": {"log10_of_the_rate_per_s": {"ωB97M-V": -26.8, "PBE0-D3(BJ)": -26.9, "r²SCAN-D4": -26.7, "ωB97M(2)": -27.6, "CCSD(T)": -28.5}, "spread_across_methods_in_powers_of_ten": 1.8, "in_ωB97M-V": {"set_by": "the products' parting", "ΔH_kJ_per_mol": 499, "log10_of_the_prefactor_of_exp(−ΔH/RT)_per_s": 18.7}}, "400 °C": {"log10_of_the_rate_per_s": {"ωB97M-V": -20.0, "PBE0-D3(BJ)": -20.0, "r²SCAN-D4": -19.9, "ωB97M(2)": -20.7, "CCSD(T)": -21.5}, "spread_across_methods_in_powers_of_ten": 1.6, "in_ωB97M-V": {"set_by": "the products' parting", "ΔH_kJ_per_mol": 498, "log10_of_the_prefactor_of_exp(−ΔH/RT)_per_s": 18.7}}}, "species": [{"species": "Sc(NCO)3", "name": "tris(isocyanato)scandium", "formula": "C3N3O3Sc", "spin": "singlet", "starts_relaxed": {"by the learned potential": 32, "by DFT, until clearly higher": 1}, "in_PBE0-D3(BJ)": {"bonds_to_the_centre": [{"ligand": "NCO", "count": 3, "distances_Å": {"Sc–N": 1.977}, "bond_order": 0.76, "relaxed_force_constant_N_per_m": 277, "ligand's_intrinsic_charge_e": -0.51}], "angles_degrees": {"N–Sc–N": [120]}, "centre's_charge_e": {"intrinsic": 1.51, "Bader": 2.13}, "dipole_moment_D": 0.01, "highest_filled_level_eV": -8.65, "orbital_gap_eV": 5.7, "zero_point_energy_kJ_per_mol": 104.3, "entropy_at_298_K_J_per_mol_K": 438, "strongest_harmonic_infrared_bands_[cm⁻¹,km/mol]": [[500, 711], [655, 84], [665, 79], [1451, 366], [2317, 6352]], "atoms_Å": "Sc 0.000 0.000 0.000; O 4.094 -0.280 -1.432; C 2.996 -0.207 -1.048; N 1.862 -0.130 -0.652; O -1.982 3.864 0.135; C -1.453 2.827 0.099; N -0.905 1.756 0.062; O -2.106 -3.569 1.307; C -1.543 -2.612 0.957; N -0.960 -1.623 0.594"}}, {"species": "Sc(NCO)2", "name": "bis(isocyanato)scandium", "formula": "C2N2O2Sc", "spin": "doublet", "⟨S²⟩_in_ωB97M-V": 0.751, "starts_relaxed": {"by the learned potential": 32, "by DFT, until clearly higher": 5}, "in_PBE0-D3(BJ)": {"bonds_to_the_centre": [{"ligand": "NCO", "count": 2, "distances_Å": {"Sc–N": 1.979}, "bond_order": 0.76, "relaxed_force_constant_N_per_m": 254, "ligand's_intrinsic_charge_e": -0.52}], "angles_degrees": {"N–Sc–N": [130]}, "centre's_charge_e": {"intrinsic": 1.04, "Bader": 1.5}, "centre's_intrinsic_spin_population": 1.02, "dipole_moment_D": 4.17, "highest_filled_level_eV": -5.36, "orbital_gap_eV": 2.79, "zero_point_energy_kJ_per_mol": 68.4, "entropy_at_298_K_J_per_mol_K": 376, "strongest_harmonic_infrared_bands_[cm⁻¹,km/mol]": [[384, 124], [483, 284], [1445, 222], [2312, 3024], [2336, 1553]], "atoms_Å": "Sc 0.000 0.000 0.000; O -3.712 -2.240 0.165; C -2.732 -1.617 0.064; N -1.724 -0.970 -0.051; O 2.882 -0.122 3.242; C 2.145 -0.050 2.340; N 1.394 0.031 1.404"}}, {"species": "NCO", "name": "the neutral radical of the isocyanato ligand", "formula": "CNO", "smiles": "[N]=C=O", "spin": "doublet", "⟨S²⟩_in_ωB97M-V": 0.764}], "run_times": ["search over shapes, conformers and spins, with the learned potential OrbMol-v2, 3 runs (3 to 10 atoms): 10 to 60 s each on 4 vCPUs (AMD EPYC).", "PBE0-D3(BJ) relaxations and vibrations, in the DFT code (10 atoms): 111 s on 8 vCPUs (AMD EPYC).", "single points in four functionals, with PBE0's charges and bond orders, in the DFT code (10 atoms): 94 s on 8 vCPUs (AMD EPYC).", "PBE0-D3(BJ) relaxations and vibrations, in the DFT code, 2 runs (3 to 7 atoms): 67 to 1,267 s each on 4 vCPUs (AMD EPYC, Intel Xeon).", "single points in four functionals, with PBE0's charges and bond orders, in the DFT code, 2 runs (3 to 7 atoms): 20 to 199 s each on 4 vCPUs (AMD EPYC).", "CCSD(T) in a triple-zeta basis, and MP2 in a quadruple-zeta one, in the DFT code (10 atoms): 185 s on 16 vCPUs (AMD EPYC).", "CCSD(T) in a triple-zeta basis, and MP2 in a quadruple-zeta one, in the DFT code (7 atoms): 588 s on 8 vCPUs (Intel Xeon).", "CCSD(T) in a triple-zeta basis, and MP2 in a quadruple-zeta one, in the DFT code (3 atoms): 20 s on 4 vCPUs (AMD EPYC).", "PBE0-D3(BJ) single points of the two unrelaxed fragments, in the DFT code (7 atoms): 21 s on 4 vCPUs (AMD EPYC)."]}